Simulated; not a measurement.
{"formula": "Y2O3", "space_group": "Ia-3", "property": "barrier to an ion's migration", "of": {"ion": "Y", "charge": 3, "mechanism": "vacancy", "path": "the easiest"}, "method": {"name": "HSE06 in a supercell, on paths from nudged elastic bands in the learned potential PET-MAD", "program": "Our DFT code, with UPET 0.3.1 and ASE 3.30 for the paths", "known_error": "In our tests on 21 barriers of charged defects in insulators, nearly all of them vacancies, HSE06 missed the measured one by 0.16 eV on average and was too low in 17, where r²SCAN missed by 0.13 eV; none of those had a charge of over 2, for which supercells err more."}, "notes": ["The barrier is the least energy, above the lowest form of one isolated vacancy, at which the hops that were found join into an endless path. The energy to make the vacancy, its binding to other defects, and zero-point motion are left out.", "The supercell has 80 atoms and repeats every 10.6 Å, with the crystal's lattice held. The vacancy is made by removing Y³⁺, against a uniform background charge, so no polaron goes with it. A real vacancy may take a lower charge than that. The lattice is r²SCAN's, and HSE06's own could give another barrier. The potential has no notion of charge, so its own energies may be those of another charge.", "The potential's own values and the size corrections come from structures that the learned potential PET-MAD relaxed and DFT didn't. The potential was trained on r²SCAN, and has no notion of charge.", "Each energy has its own size correction, for the strain between the defect and its periodic copies, which the potential finds in a cell of 320 atoms. By a sum over point charges, the charge's interaction with its copies makes the barrier too high by about 1.3 eV divided by the static permittivity, which wasn't calculated.", "HSE06 samples the supercell's whole zone with one special k-point.", "An element's sites are numbered in the order in which the structure lists them.", "The search follows a limited number of forms and hops, and can miss a lower path.", "Fixed settings of the search for hops, unless a run says otherwise: BFGS relaxes the defect's forms to 0.015 eV/Å or for 150 steps, whichever comes first. A band starts with 5 to 9 images between its ends, and has springs of 1 eV/Å² and the improved tangent. FIRE moves it to 0.3 eV/Å or for 25 steps, and then, with its top image climbing and looser limits for the others, to 0.04 eV/Å or for 80 steps. A band that passes a resting place is split there. A top image that hasn't settled is then moved on its own, by BFGS. A hop is given up if its ends relax to other places, if over 0.12 eV/Å is left on its top image, or if an atom jumps over 2.2 Å between images. In a larger cell BFGS relaxes each form and saddle to 0.01 eV/Å or for 110 steps, with a saddle kept from moving along its band. Any band still running 120 minutes into the search is stopped, and so is any relaxation at 180 minutes.", "Fixed settings of DFT's correction of a hop: it takes up to 10 quasi-Newton steps, which start from the potential's force constants and move no atom over 0.2 Å. They end once the next is predicted to change the energy by under 0.02 eV, or 0.06 after the last that is allowed, and that change is added. A saddle whose first forces reach 0.15 eV/Å (rms) is also tested by a step off it, if any step is left. HSE06 takes its own such steps after the semilocal functional's, from that one's geometry and force constants wherever it has settled the cell.", "The remaining notes are on the crystal's structure and ground state.", "The gap in r²SCAN is typically 20 to 30% too narrow, by our tests."], "caution": "The crystal's structure or ground state is in some doubt; see the notes after the results.", "structure": {"cell": {"a": 10.61}, "sites": [["Y", "8a", 0, 0, 0], ["Y", "24d", 0.2826, 0, 0.25], ["O", "48e", 0.0983, 0.1408, 0.6299]], "relaxed_in": "r²SCAN", "starting_structure": "a measured one from the Crystallography Open Database"}, "values": {"barrier_eV": 2.44, "path_crosses_the_crystal": "in all three directions", "hops_calculated_in_DFT": [{"between": "Y1 and Y2", "length_Å": 4.0, "saddle_above_the_lowest_form_eV": 2.44}, {"between": "Y2 and Y2", "length_Å": 4.02, "saddle_above_the_lowest_form_eV": 2.67}], "neighbours_of_the_moving_ion": {"at_the_limiting_saddle": "3 O at 2.01 to 2.19 Å", "nearest_other_atom_there": "O at 2.81 Å", "nearest_O_there_had_they_not_moved": "1.75 to 2.23 Å", "nearest_O_when_it_is_on_its_lattice_site": "6 at 2.25 to 2.33 Å"}, "size_correction_in_the_barrier_eV": -0.07, "by_the_learned_potential_alone": {"barrier_eV": 2.36, "energies_along_the_limiting_hop_without_size_correction_eV": [0.0, 0.53, 1.77, 2.42, 2.06, 2.26, 1.79, 0.67, 0.2], "limiting_hop_bows_by_Å": 0.7}}, "ground_state": {"method": "r²SCAN", "program": "our DFT code", "energy_above_hull_meV_per_atom": 0, "magnetic_order": "none"}, "notes_on_the_results": {"notes": ["As the potential relaxes it, without DFT, the vacancy is lowest at Y1. It is 0.27 eV higher at Y2.", "In the potential, and before any correction for the cell's size, the limiting hop has a resting place on the way, 0.36 eV below the saddle.", "For comparison, r²SCAN by our DFT code puts the limiting saddle 2.41 eV above the same form of the vacancy, with the same correction for the cell's size, where HSE06 has 2.44.", "On the vacancy and the saddle as r²SCAN had relaxed them, HSE06 found forces of 0.04 and 0.06 eV/Å (rms), so small that the gain from relaxing was only estimated.", "In the supercell the potential has 2.42 eV for the saddle that limits its own easiest path, and on the same structures, with no atom moved, a second potential, PET-OMat, has 2.31 eV.", "The remaining notes are on the crystal's structure and ground state.", "Only estimates put some other structures of this formula higher, so one may still be lower. They rest partly on a stored DFT result in ABINIT's r²SCAN, shifted by a fit to the scale of our DFT code's r²SCAN, and partly on structures that a learned potential relaxed, and DFT didn't."]}, "run_times": {"this_property": ["Our DFT code, HSE06 single point, 4 runs: from 17 s (40 atoms, 2×2×2 k-mesh) to 55 s (79 atoms, 1 k-point, charged cell) on 16 vCPUs (AMD EPYC), summing to 2.8 min.", "Our DFT code, r²SCAN single point, 7 runs: from 16 s (40 atoms, 2×2×2 k-mesh) to 46 s (79 atoms, 1 k-point, charged cell) on 4 vCPUs (Intel Xeon), summing to 4.3 min.", "The learned potential PET-MAD, relaxations and nudged elastic bands for a vacancy's hops (79 atoms, at least 4 paths, minima and saddles relaxed again with 319 atoms): 9.4 min on 16 vCPUs (AMD EPYC).", "The learned potential PET-MAD, finite-difference Hessian to precondition DFT's steps, 3 runs (79 atoms): 68 to 80 s each on 4 vCPUs (AMD EPYC), summing to 3.7 min.", "Together these used 3.8 vCPU-hours."]}}